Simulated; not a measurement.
{"formula": "EuMgPb", "space_group": "Pnma", "property": "plasma frequency and Fermi velocity", "method": {"name": "r²SCAN", "program": "The DFT code and BoltzTraP2 26.3.1", "known_error": "In our tests on 28 metals, its plasma frequencies missed the measured ones by 13% in the median and were mostly too high, most of all in the magnets Fe and FeSn, at 1.7 and 2.6 times the measured."}, "notes": ["BoltzTraP2 interpolated the bands from 1840 irreducible k-points. The sums over the Fermi surface are at 300 K, without spin–orbit coupling. The plasma frequency is Drude's, unscreened. All electrons are taken to have one mean free path λ, which isn't calculated. Correlations that make electrons heavier are left out.", "These are the figures of the magnetic order that is given, and can change much with that order.", "The remaining notes are on the crystal's structure and ground state.", "r²SCAN puts Eu's filled 4f levels too high, which narrows the gap of a compound of divalent Eu or closes it, and its volume can be 5% too small.", "r²SCAN can choose the wrong magnetic order in a metal."], "caution": "Some of these results are doubtful; see the notes after them.", "structure": {"cell": {"a": 8.039, "b": 4.851, "c": 8.963}, "sites": [["Eu", "4c", 0.0143, 0.25, 0.191], ["Mg", "4c", 0.1485, 0.25, 0.5661], ["Pb", "4c", 0.2697, 0.25, 0.8914]], "relaxed_in": "r²SCAN", "starting_structure": "a calculated one from the Materials Project"}, "values": {"plasma_frequency_eV": 1.39, "rms_fermi_velocity_1e5_m_per_s": 2.88, "resistivity_times_mean_free_path_1e-16_ohm_m2": 77.6, "lowest_plasma_frequency_eV": 1.19, "highest_plasma_frequency_eV": 1.52, "resistivity_times_mean_free_path_along_best_axis_1e-16_ohm_m2": 66.3, "resistivity_times_mean_free_path_along_worst_axis_1e-16_ohm_m2": 99.6, "spin_polarisation_of_current_percent": 70}, "ground_state": {"method": "r²SCAN", "program": "dft", "energy_above_hull_meV_per_atom": 0, "magnetic_order": "ferromagnetic", "kind_of_order_is_decided_in_this_method": false}, "notes_on_the_results": {"notes": ["The plasma frequency is 1.52 eV along b, 1.44 along c and 1.19 along a, with a root mean square of 1.39.", "The resistivity times λ is 66.3 × 10⁻¹⁶ Ω m² along b, 74.0 along c and 99.6 along a, with a harmonic mean of 77.6.", "The mean plasma frequency is 1.28 eV for the majority spin and 0.54 eV for the minority spin, which add in squares. In these sums the two spins have 0.24 and 0.02 states per eV and atom, with root-mean-square velocities of 2.77 and 3.89 × 10⁵ m/s. With one relaxation time, the current's spin polarisation is 70%, in favour of the majority spin.", "In this method it has few carriers, whose number rests on a slight overlap of the bands, so these figures are only rough.", "The remaining notes are on the crystal's structure and ground state.", "The magnetic order is undecided, since the lowest states are too close to rank with confidence.", "Spin–orbit coupling takes the ground state's density of states at the Fermi level from 0.28 to 0.65 per eV per atom. So large a change may come from a sharp peak, and is then unreliable."]}, "run_times": {"this_property": ["r²SCAN single point with band energies, 13 runs (12 atoms, 256 k-points, spin-polarised): from 30 s (bands at 52 k-points) to 94 s (bands at 460 k-points) on 16 vCPUs (AMD EPYC), summing to 15 min.", "BoltzTraP2, band interpolation and Boltzmann transport, 5 runs (12 atoms, 37 bands): from 7 s (280 irreducible k-points) to 27 s (1,840 irreducible k-points) on 4 vCPUs (Intel Xeon), summing to 60 s.", "Together these used 4.1 vCPU-hours."]}}